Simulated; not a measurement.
{"formula": "RuAl14", "space_group": "P4_2/mnm", "property": "orbital make-up of the electronic states", "method": {"name": "r²SCAN, with Löwdin's projections of the states", "program": "our DFT code", "known_error": "In our tests on 61 crystals, our DFT code and VASP agreed within 0.05 eV on a centre and 1 point on a share nine times in ten, but another choice of orbitals often changes a share by 10 to 60% of itself, and typically moves a centre by 0.1 eV, or by 0.3 for an early metal's d and 0.7 for a metal's p."}, "notes": ["Our DFT code projects the states on free atoms' orbitals, made orthogonal by Löwdin's method, and our own script averages over energy, so counts and shares are approximate.", "A shell's centre is the mean energy of the middle 80% of its filled states, over all its element's atoms, and its marks are the means around their 10% and 90% points. Its count includes its share of the bonds, so a formally empty shell has one too.", "Energies are from the Fermi level, and states are counted down to −12 eV, or −17 for Al 3p. A shell may have gaps between its marks, so its centre is a mean and needn't be a level. Weight in a distant band can pull a mark far out, and the centre too.", "Densities of states are of both spins, and are converged to about 5%, except beside narrow peaks and in dips. Those at the Fermi level are averaged over about 0.1 eV, so beside a steep edge they take in its tail.", "The rest of the states lies in shells that aren't named, such as most elements' outer s, or in no orbital, as between the atoms. Most metals' empty p shells aren't projected on, so their neighbours' counts and shares take in part of that weight."], "values": {"filled_shells": {"Ru 4d": {"electrons_per_atom": 7.7, "centre_eV": -2.92, "lower_mark_eV": -5.3, "upper_mark_eV": -0.9}, "Al 3p": {"electrons_per_atom": 2.1, "centre_eV": -4.5, "lower_mark_eV": -9.0, "upper_mark_eV": -0.9}}, "states_at_the_fermi_level_per_eV_per_atom": 0.4, "mean_states_per_eV_per_atom_in_ranges_from_the_fermi_level": {"−1.5 to 0 eV": 0.38, "−0.3 to 0 eV": 0.39, "0 to 0.3 eV": 0.39, "0 to 1.5 eV": 0.4}, "shares_at_the_fermi_level_percent": {"Al 3p": 57, "Ru 4d": 10, "the rest": 32}, "states_at_the_fermi_level_per_eV_per_atom_of_its_element": {"Ru 4d": 0.62, "Al 3p": 0.25}}, "structure": {"cell": {"a": 9.649, "c": 5.068}, "sites": [["Ru", "2a", 0, 0, 0], ["Al", "4f", 0.4039, 0.4039, 0], ["Al", "8i", 0.0693, 0.7391, 0], ["Al", "8i", 0.131, 0.4518, 0], ["Al", "8j", 0.1732, 0.1732, 0.2513]], "relaxed_in": "r²SCAN", "starting_structure": "a calculated one from the Open Quantum Materials Database"}, "ground_state": {"method": "r²SCAN", "program": "our DFT code", "energy_above_hull_meV_per_atom": 100, "magnetic_order": "none"}, "notes_on_the_results": {"notes": ["Within 1.5 eV of the Fermi level the density of states, per eV and atom and averaged over about 0.1 eV, is highest (0.47) at +1.15 eV. Within 1.5 eV of the Fermi level it is lowest (0.29) at −1.35 eV."]}, "run_times": {"this_property": ["Our DFT code, r²SCAN single point with density of states (30 atoms, 112 k-points, 637-point k-mesh for the density of states): 54 s on 16 vCPUs (Intel Xeon)."]}}